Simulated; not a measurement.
{"formula": "K2U3O8(IO3)4", "space_group": "P-1", "property": "orbital make-up of the electronic states", "method": {"name": "r²SCAN, with Löwdin's projections of the states", "program": "our DFT code", "known_error": "In our tests on 61 crystals, our DFT code and VASP agreed within 0.05 eV on a centre and 1 point on a share nine times in ten, but another choice of orbitals often changes a share by 10 to 60% of itself, and typically moves a centre by 0.1 eV, or by 0.3 for an early metal's d and 0.7 for a metal's p."}, "notes": ["Our DFT code projects the states on free atoms' orbitals, made orthogonal by Löwdin's method, and our own script averages over energy, so counts and shares are approximate.", "A shell's centre is the mean energy of the middle 80% of its filled states, over all its element's atoms, and its marks are the means around their 10% and 90% points. Its count includes its share of the bonds, so a formally empty shell has one too.", "What a shell has below the lowest energy that is counted, as in the 2s bands of N, O and F, is left out, so its count can be short.", "Energies are from the valence-band top, and states are counted down to −12 eV, or −17 for K 3p. A shell may have gaps between its marks, so its centre is a mean and needn't be a level. Weight in a distant band can pull a mark far out, and the centre too.", "In reality the 5f states of U are much changed by spin–orbit coupling and by correlation, which are left out, so their figures are only a rough guide.", "The shares of the highest filled and the lowest empty state are means over any states that are degenerate with them. Those within 0.3 eV can differ, since a flatter band nearby can outweigh that state.", "The rest of the states lies in shells that aren't named, such as most elements' outer s, or in no orbital, as between the atoms. Most metals' empty p shells aren't projected on, so their neighbours' counts and shares take in part of that weight.", "The d shell of U is wide enough to take in part of the neighbours' states, so its weight in the filled states can be too high.", "These states are calculated without spin–orbit coupling, which would split I 5p.", "The remaining notes are on the crystal's structure and ground state.", "Where empty 5f levels set the gap, that in r²SCAN can be far narrower than a hybrid functional's, and we haven't tested it against measurement.", "With spin–orbit coupling a gap in r²SCAN is usually too narrow, so it needn't be nearer the real one than the gap without."], "values": {"filled_shells": {"K 3p": {"electrons_per_atom": 6.0, "centre_eV": -11.02, "lower_mark_eV": -11.4, "upper_mark_eV": -10.9}, "U 6d": {"electrons_per_atom": 1.7, "centre_eV": -3.31, "lower_mark_eV": -5.2, "upper_mark_eV": -2.2}, "U 5f": {"electrons_per_atom": 2.6, "centre_eV": -1.82, "lower_mark_eV": -3.4, "upper_mark_eV": -0.5}, "I 5p": {"electrons_per_atom": 2.2, "centre_eV": -5.31, "lower_mark_eV": -7.3, "upper_mark_eV": -2.5}, "O 2p": {"electrons_per_atom": 4.7, "centre_eV": -2.43, "lower_mark_eV": -5.4, "upper_mark_eV": -0.9}}, "shares_within_0.3_eV_of_the_valence_band_top_percent": {"O 2p": 70, "U 5f": 22, "the rest": 8}, "shares_within_0.3_eV_of_the_conduction_band_bottom_percent": {"U 5f": 95, "O 2p": 2, "I 5p": 2, "the rest": 1}, "shares_of_the_highest_filled_state_percent": {"O 2p": 65, "U 5f": 26, "the rest": 9}, "shares_of_the_lowest_empty_state_percent": {"U 5f": 99}}, "structure": {"cell": {"a": 7.058, "b": 7.879, "c": 9.078, "alpha": 92.89, "beta": 105.37, "gamma": 91.31}, "sites": [["K", "2i", 0.25, 0.603, 0.8376], ["U", "1a", 0, 0, 0], ["U", "2i", 0.4503, 0.0843, 0.8074], ["I", "2i", 0.123, 0.797, 0.3786], ["I", "2i", 0.2923, 0.3471, 0.4357], ["O", "2i", 0.0432, 0.2832, 0.4405], ["O", "2i", 0.0472, 0.2149, 0.0816], ["O", "2i", 0.0855, 0.5919, 0.2798], ["O", "2i", 0.1077, 0.1052, 0.7099], ["O", "2i", 0.2267, 0.9044, 0.2361], ["O", "2i", 0.3088, 0.9858, 0.9856], ["O", "2i", 0.347, 0.5283, 0.5719], ["O", "2i", 0.4269, 0.1878, 0.558], ["O", "2i", 0.4282, 0.8692, 0.7246], ["O", "2i", 0.4697, 0.302, 0.8857]], "relaxed_in": "r²SCAN", "starting_structure": "a measured one from the Crystallography Open Database"}, "ground_state": {"method": "r²SCAN", "program": "our DFT code", "energy_above_hull_meV_per_atom": 0, "magnetic_order": "none"}, "notes_on_the_results": {"notes": ["The highest energy at which K 3p holds most of the states is −10.85 eV, with no empty range between that and the next filled states."]}, "run_times": {"this_property": ["Our DFT code, r²SCAN single point with density of states (29 atoms, 48 k-points, 392-point k-mesh for the density of states): 2.6 min on 16 vCPUs (AMD EPYC)."]}}